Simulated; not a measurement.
{"formula": "Ba3Zn2Sb4", "space_group": "C2/m", "property": "plasma frequency and Fermi velocity", "method": {"name": "r²SCAN+rVV10", "program": "The DFT code and BoltzTraP2 26.3.1", "known_error": "In our tests on 28 metals, its plasma frequencies missed the measured ones by 13% in the median and were mostly too high, most of all in the magnets Fe and FeSn, at 1.7 and 2.6 times the measured."}, "notes": ["BoltzTraP2 interpolated the bands from 760 irreducible k-points. The sums over the Fermi surface are at 300 K, without spin–orbit coupling. The plasma frequency is Drude's, unscreened. All electrons are taken to have one mean free path λ, which isn't calculated. Correlations that make electrons heavier are left out.", "These are the figures of the magnetic order that is given, and can change much with that order."], "caution": "Some of these results are doubtful; see the notes after them.", "structure": {"cell": {"a": 13.456, "b": 4.691, "c": 9.933, "beta": 114.21}, "sites": [["Ba", "2a", 0, 0, 0], ["Ba", "4i", 0.3792, 0, 0.3139], ["Zn", "4i", 0.306, 0, 0.6519], ["Sb", "4i", 0.1082, 0, 0.3979], ["Sb", "4i", 0.2938, 0, 0.9209]], "relaxed_in": "r²SCAN+rVV10", "starting_structure": "a calculated one from the Alexandria database"}, "values": {"plasma_frequency_eV": 1.01, "rms_fermi_velocity_1e5_m_per_s": 2.06, "resistivity_times_mean_free_path_1e-16_ohm_m2": 106, "lowest_plasma_frequency_eV": 0.68, "highest_plasma_frequency_eV": 1.28, "resistivity_times_mean_free_path_along_best_axis_1e-16_ohm_m2": 70.3, "resistivity_times_mean_free_path_along_worst_axis_1e-16_ohm_m2": 191}, "ground_state": {"method": "r²SCAN+rVV10", "program": "dft", "energy_above_hull_meV_per_atom": 97, "magnetic_order": "antiferromagnetic"}, "notes_on_the_results": {"notes": ["The plasma frequency is 1.28 eV at 12° from [10−1], 0.99 along b and 0.68 at 6° from [101], with a root mean square of 1.01. On their own k-mesh, these sums have 0.30 states per eV and atom at the Fermi level.", "The resistivity times λ is 70.3 × 10⁻¹⁶ Ω m² at 11° from [10−1], 114 along b and 191 at 8° from [101], with a harmonic mean of 106.", "In this method it has few carriers, whose number rests on a slight overlap of the bands, so these figures are only rough.", "The remaining notes are on the crystal's structure and ground state.", "Another structure of this formula, one built by analogy with a form of Ba₃Cd₂Sb₄, in space group C2/m too but with its atoms arranged differently, lies 87 meV per atom below the crystal.", "Only some starts reach its moments, and DFT often gives such a metal moments that the real one lacks, so this one's may not be real."]}, "run_times": {"this_property": ["r²SCAN+rVV10 single point with band energies, 8 runs (18 atoms, 192 k-points, spin-polarised): from 85 s (bands at 43 k-points) to 4.7 min (bands at 320 k-points) on 16 vCPUs, summing to 25 min.", "BoltzTraP2, band interpolation and Boltzmann transport, 4 runs (18 atoms, 14 bands): from 3 s (43 irreducible k-points) to 4 s (760 irreducible k-points) on 4 vCPUs (AMD EPYC), summing to 14 s.", "Together these used 6.8 vCPU-hours."]}}